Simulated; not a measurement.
{"formula": "BN", "space_group": "P6_3/mmc", "property": "point defect", "of": {"defect": "B on N's site"}, "method": {"name": "HSE06 supercell at one k-point, with the atoms relaxed from where r²SCAN+rVV10 left them after a search in PBEsol, and corrected for its size, with r²SCAN+rVV10's changes of energy in a larger supercell of 200 atoms", "program": "VASP 6.6.1, with our DFT code for the band gap and the permittivities, and pydefect 0.10.1 for the correction", "known_error": "This sort of defect wasn't checked systematically, but donors' levels deeper than 0.1 eV were 0.3 eV from measured ones on average, and anion vacancies' 0.5 eV; those tests had no larger supercell and no relaxation in the hybrid."}, "notes": ["Charges from +2 to −2 were calculated, in a supercell of 96 atoms whose images lie 9.9 Å apart. There, at one mean-value k-point, away from Γ, VASP relaxed 14 defect structures with PBEsol, and then, with r²SCAN+rVV10, the best at each charge that the defect held. A relaxation stops, often at its first step in the second functional, once it is predicted to gain under 4 meV more in the first or 8 meV in the second, and that gain is counted. One that runs out of steps may have up to 50 meV left. The size correction (after Kumagai and Oba) uses a static permittivity of 3.2 to 6.3 by axis.", "Only the nearest neighbours are listed, so longer bonds may be left out.", "The remaining notes are on the crystal's structure and ground state.", "The gap in r²SCAN+rVV10 is typically 20 to 30% too narrow, by our tests."], "caution": "Some of these results are doubtful; see the notes after them.", "structure": {"cell": {"a": 2.501, "c": 6.526}, "sites": [["B", "2c", "1/3", "2/3", 0.25], ["N", "2d", "1/3", "2/3", 0.75]], "relaxed_in": "r²SCAN+rVV10", "starting_structure": "a measured one from the Crystallography Open Database"}, "values": {"host_band_gap_eV": 5.52, "stable_charges": [1, 0, -1, -2], "further_charges_may_be_stable": true, "transition_levels": [{"charges": "+1/0", "above_valence_band_eV": 0.55, "below_conduction_band_eV": 4.97}, {"charges": "0/-1", "above_valence_band_eV": 3.37, "below_conduction_band_eV": 2.15}, {"charges": "-1/-2", "above_valence_band_eV": 4.41, "below_conduction_band_eV": 1.11}]}, "ground_state": {"method": "r²SCAN+rVV10", "program": "our DFT code", "energy_above_hull_meV_per_atom": 0, "magnetic_order": "none"}, "notes_on_the_results": {"notes": ["VASP then relaxed the perfect cell and six of the defect's structures in HSE06, on the same lattice but without dispersion forces. The perfect cell's atoms hardly moved. The valence-band top is the perfect cell's highest level, moved by r²SCAN's step from its k-point to the true top, and the gap of 5.5 eV is HSE06's by our DFT code.", "With r²SCAN+rVV10, VASP also relaxed the states that are stable or nearly so in a larger supercell, of 200 atoms whose images lie 12.5 Å apart, and corrected them likewise. That changed their energies by +0.54 eV at +2, +0.45 eV at +1, −0.16 eV at 0, +0.02 eV at −1 and −0.02 eV at −2. Left free in that cell, the defect and its images dragged whole layers along, by 0.5 Å at a charge of +2, 0.5 Å at a charge of +1 and 0.4 Å at a charge of 0, as one defect in a large crystal couldn't. So those changes are from a second relaxation, with the mean position of each layer's distant atoms held in its plane, which ended 0.54, 0.54 and −0.04 eV higher. In a large crystal the layers' shear near the defect might regain part of that. In the first supercell the layers slid too, at a charge of +2, +1 and 0, so the change there includes undoing that, and any structure that is described for such a charge has that slide. HSE06 wasn't run in that cell, and its energies at those charges are given the same changes. A still larger cell might move a level by up to as much again, either way.", "The structure changes from the first supercell to the larger, by about 0.3 Å at a charge of +1 and 1.2 Å at a charge of 0. So that change of energy includes a change of form, which the hybrid may not share, and the levels beside such a charge are less sure.", "As the Fermi level rises through the gap, the defect's charge goes from +1 to 0, then −1, then −2. (+1/0) lies 0.55 eV above the valence-band top and 4.97 eV below the conduction-band bottom. (0/−1) lies 3.37 eV above the valence-band top and 2.15 eV below the conduction-band bottom. (−1/−2) lies 4.41 eV above the valence-band top and 1.11 eV below the conduction-band bottom.", "At a charge of −2, it has 4 B at 1.59 to 1.86 Å, where N had 3 B at 1.44 Å, and lies 0.8 Å off the site. At a charge of −1, with one unpaired electron and 46% of the atoms' spin on one B, it has 3 B at 1.58 Å, where N had 3 B at 1.44 Å, and lies 0.6 Å off the site. At a charge of 0, it has 3 B at 1.66 Å and 1 N at 1.90 Å, where N had 3 B at 1.44 Å, and lies 1.1 Å off the site. At a charge of +1, with one unpaired electron and 69% of the atoms' spin on three B, it has 3 B at 1.68 to 1.81 Å and 1 N at 1.73 Å, where N had 3 B at 1.44 Å, and lies 1.2 Å off the site.", "The defect's own relaxation in HSE06 gained 0.04 eV at +2, 0.01 eV at +1, 0.02 eV at 0, 0.03 eV at −1 and 0.01 eV at −2.", "No figures are given for its capture of a hole at a charge of −1, since the runs don't settle how much energy the atoms then give to phonons.", "At a charge of +2 and +1 at least one starting structure didn't settle, or rearranged the whole cell, and is left out.", "HSE06 often makes so wide a gap too narrow, by a few tenths of an eV or, in the widest, by over 2 eV, so levels may lie further from one edge or both than is given, and one just inside the true gap may be missed."]}, "run_times": {"this_property": ["Our DFT code, r²SCAN single point, 2 runs (4 atoms): 3 s (324 k-points) and 7 s (1,350 k-points) on 4 vCPUs.", "Our DFT code, r²SCAN single point with band energies, 4 runs (4 atoms): from 2 s (720 k-points, bands at 4 k-points) to 4 s (324 k-points, bands at 140 k-points) on 4 vCPUs, summing to 12 s.", "Our DFT code, HSE06 single point with band energies (4 atoms, 192 k-points, bands at 6 k-points): 12 s on 16 vCPUs (AMD EPYC).", "Our DFT code, r²SCAN DFPT Γ-point phonons, permittivity and Born charges with their ground state (4 atoms, 324 k-points, 324-point k-mesh for the density and further k-points of its own for the field's response): 8 s on 4 vCPUs (Intel Xeon 6975P-C).", "pydefect, finite-size charge corrections, 31 runs: 2 to 12 s each on 4 vCPUs, summing to 91 s.", "Its runs, timed or not, include those on the perfect crystal, and the semilocal search for the defect's structures."]}}